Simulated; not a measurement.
{"formula": "VCr3Al2", "space_group": "P4mm", "property": "magnetic ordering temperature, exchange couplings and magnons", "method": {"name": "r²SCAN linear response, with a classical Monte Carlo", "program": "The DFT code and UppASD 6.0.2"}, "notes": ["The spins are turned slightly, with all the electrons free to relax, and the energy is mapped on E = −Σ J e·e over pairs of unit vectors, so a positive J favours parallel spins.", "In a ferrimagnet the Curie–Weiss temperature describes only the susceptibility far above the transition, and says little about the transition itself.", "The response is on a k-mesh of 1,024 points, with 72 empty bands and a smearing of 0.1 eV.", "The Curie–Weiss temperature is much rougher than an ordering temperature, and can have the wrong sign where couplings compete.", "A coupling's neighbours are the number of such pairs that an atom of its first site has, on average.", "An element's sites are numbered as they come in the structure.", "The remaining notes are on the crystal's structure and ground state.", "r²SCAN puts the magnetic metals Cr, Fe and Co too low in energy beside many of their compounds, so one that has been made can seem unstable, most of all where that element is among its competing phases.", "r²SCAN can give a metal moments that are too large, or that the real one lacks, and can choose the wrong order."], "values": {"curie_temperature_K": 1890, "mean_field_temperature_K": 3060, "curie_weiss_temperature_K": -2460, "model_keeps_the_order": true, "magnon_bandwidth_meV": 744, "mean_spins_with_what_they_induce_μB": {"V": 1.6, "Cr1": 2.5, "Cr2": 2.55, "Cr3": 1.94}, "chief_couplings": [{"pair": "V–Cr3", "distance_Å": 2.48, "neighbours": 4, "spins": "opposed", "J_meV": -136.4}, {"pair": "Cr1–Cr2", "distance_Å": 2.51, "neighbours": 4, "spins": "opposed", "J_meV": -190.8}, {"pair": "V–V", "distance_Å": 3.05, "neighbours": 4, "spins": "parallel", "J_meV": -20.5}, {"pair": "Cr1–Cr1", "distance_Å": 3.05, "neighbours": 4, "spins": "parallel", "J_meV": 0.8}, {"pair": "Cr2–Cr2", "distance_Å": 3.05, "neighbours": 4, "spins": "parallel", "J_meV": -1.0}, {"pair": "Cr3–Cr3", "distance_Å": 3.05, "neighbours": 4, "spins": "parallel", "J_meV": -10.4}, {"pair": "Cr2–Cr3", "distance_Å": 3.13, "neighbours": 1, "spins": "parallel", "J_meV": -36.8}, {"pair": "Cr2–Cr3", "distance_Å": 4.37, "neighbours": 4, "spins": "parallel", "J_meV": 18.4}, {"pair": "V–Cr1", "distance_Å": 3.18, "neighbours": 1, "spins": "parallel", "J_meV": -25.0}, {"pair": "V–Cr1", "distance_Å": 4.4, "neighbours": 4, "spins": "parallel", "J_meV": 15.9}]}, "structure": {"cell": {"a": 3.047, "c": 8.826}, "sites": [["V", "1a", 0, 0, 0], ["Cr", "1a", 0, 0, 0.3601], ["Cr", "1b", 0.5, 0.5, 0.5052], ["Cr", "1b", 0.5, 0.5, 0.8598], ["Al", "1a", 0, 0, 0.6863], ["Al", "1b", 0.5, 0.5, 0.1796]], "relaxed_in": "r²SCAN", "starting_structure": "a guess, made by putting other elements into another crystal's structure, and relaxing or resizing it with learned potentials"}, "ground_state": {"method": "r²SCAN", "program": "dft", "energy_above_hull_meV_per_atom": 36, "magnetic_order": "ferrimagnetic"}, "notes_on_the_results": {"notes": ["In this calculation it is a metal.", "All of one atom's couplings add up to: V +526, Cr1 +848, Cr2 +836, Cr3 +647 meV. In such a sum each counts as positive where it favours this order. The model fades them out between 7 and 14 Å, and each sum is of the faded ones, though the chief couplings are given whole. In the model, parallel spins lie 670 meV per spin above this order, with the structure held.", "In the model this order is stable against every small turn, so no spiral, canting or other order lies lower.", "The magnons are from linear spin-wave theory without anisotropy, and the long waves' energy doesn't go as the square of their wavevector, so no stiffness is given for them. The higher magnons would be broadened by the electrons' spin flips."]}, "run_times": {"this_property": ["r²SCAN single point (6 atoms, 243 k-points, spin-polarised, light settings): 8 s on 4 vCPUs (AMD EPYC).", "r²SCAN single point with exchange couplings (6 atoms, 1,024 k-points, spin-polarised): 6.3 min on 16 vCPUs (AMD EPYC).", "UppASD, classical Heisenberg Monte Carlo temperature scan with the model's ground state and spin waves (4 spins and 1,138 couplings per cell, supercells of some thousands of spins): 57 s on 16 vCPUs (AMD EPYC).", "Together these used 1.9 vCPU-hours."]}}